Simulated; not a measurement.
{"formula": "CsTlSn2Cl6", "space_group": "C2/c", "property": "Mössbauer parameters", "of": {"nucleus": "119Sn"}, "method": {"name": "r²SCAN+rVV10", "program": "dft", "known_error": "In our tests its isomer shifts missed 27 measured ones by 0.12 mm/s on average, and its splittings were typically a quarter off, and too large for tin(II)."}, "notes": ["The parameters are for atoms at rest. Velocities are for the γ ray of 23.87 keV. The splitting has the sign of eQVzz, for the excited level's tabulated quadrupole moment Q of −132 mb (Stone, IAEA, INDC(NDS)-0833, 2021).", "The isomer shift is against CaSnO₃ or SnO₂, from the density at the nucleus by a straight line that is fitted to the measured shifts of 27 sites. How well it ranks similar crystals hasn't been tested.", "Spin–orbit coupling is left out, which can move the gradients at and beside Tl and Sn. In our tests it moved some heavy elements' by next to nothing, and Bi's in Bi₂Se₃ by over half.", "The remaining notes are on the crystal's structure and ground state.", "Without spin–orbit coupling, the gap in r²SCAN+rVV10 of a halide of Tl or Pb is typically about 10% too narrow.", "With spin–orbit coupling a gap in r²SCAN+rVV10 is usually too narrow, so it needn't be nearer the real one than the gap without."], "values": {"sites": {"Sn": {"isomer_shift_mm_per_s": 3.45, "quadrupole_splitting_mm_per_s": 1.46, "Vzz_1e21_V_per_m2": -17.5, "asymmetry": 0.14, "Vzz_axis": "at 47° to its shortest bond (to Cl)"}}}, "structure": {"cell": {"a": 15.624, "b": 9.675, "c": 11.412, "beta": 130.97}, "sites": [["Cs", "4e", 0, 0.1401, 0.25], ["Tl", "4e", 0, 0.677, 0.25], ["Sn", "8f", 0.1968, 0.4532, 0.6991], ["Cl", "8f", 0.0855, 0.323, 0.0858], ["Cl", "8f", 0.1238, 0.0879, 0.661], ["Cl", "8f", 0.1833, 0.4293, 0.4649]], "relaxed_in": "r²SCAN+rVV10", "starting_structure": "a calculated one from the Alexandria database"}, "ground_state": {"method": "r²SCAN+rVV10", "program": "dft", "energy_above_hull_meV_per_atom": 36, "magnetic_order": "none"}, "notes_on_the_results": {"notes": ["By Löwdin's projections, Sn's valence shell holds 1.78 s and 1.50 p electrons, of which the p orbital along the axis of Vzz holds 0.64 electrons, and the two across it 0.43 each on average. These counts move charge from anions to cations, so they compare only between sites with like neighbours, and to about 0.03 electron. In our tests such counts followed large changes of a gradient, but not always those of about 10%. In a few test crystals an s electron was worth about +3.6 mm/s of shift, and a p electron −0.4."]}, "run_times": {"this_property": ["r²SCAN+rVV10 single point with electric field gradients (20 atoms, 4×4×4 k-mesh): 28 s on 16 vCPUs (Intel Xeon).", "r²SCAN+rVV10 single point (20 atoms, 4×4×4 k-mesh): 37 s on 16 vCPUs (Intel Xeon).", "Together these used 17 vCPU-minutes."]}}